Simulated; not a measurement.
{"molecule": "SiH2(vinyl)", "what": "The cross section and rate for the ionisation of dihydrido(vinyl)silicon by electrons, with its polarisability, in the gas", "formula": "C2H5Si", "ligands": {"vinyl": "vinyl"}, "about": "Each species is calculated as one molecule in vacuum, in its lowest form found. Molecules are chosen to fill series, and some have never been made.", "series": ["The ions of MH2(vinyl), in the gas", "The ions of Si(vinyl)X2, in the gas", "The ions of SiH2X, in the gas", "The ions of SiHₙ(vinyl), in the gas", "The ions of SiH₃₋ₙ(vinyl)ₙ, in the gas"], "method": {"structure": "The lowest form found of the neutral, a doublet, from starts that the learned potential OrbMol-v2 proposed. It was relaxed in ωB97X-D3(BJ), in PySCF.", "cross_section": "The binary-encounter-Bethe (BEB) model of Kim and Rudd (Phys. Rev. A 50, 3954), a formula with no fitted constant, on the binding and kinetic energies of Hartree–Fock orbitals from PySCF 2.15.1. Those are in def2-TZVP. The level with the largest share (97%) of the orbital that ωB97X-D3(BJ)'s ion lacks is moved to ωB97M-V's vertical ionisation energy, as is any that lies above that, and the others keep Hartree–Fock's energies, which are often too deep. The rates depend strongly on those levels, so they're rougher than the peak. It's the total over all the ions that a collision gives, but leaves out excitation followed by autoionisation. Orbitals of like energies are listed together. Atoms beyond Ne have that basis uncontracted, and SBKJC core potentials, after Huo and Kim (Chem. Phys. Lett. 319, 576). Ionisation from those cores is left out.", "on_G₀W₀'s_levels": "The same sum, on ωB97X-D3(BJ)'s orbitals in that basis, with their binding energies from PySCF's G₀W₀ (density-fitted, by analytic continuation), and with no level moved. Each estimates a band of the photoelectron spectrum, without spin–orbit coupling, though beyond about 20 eV a real band often breaks up into satellites. Levels that DFT puts deeper than 40 eV only keep DFT's energies, and are marked so. A level's make-up is Löwdin's, in the free atoms' orbitals. Each spin has levels of its own, which only roughly stand for the ion's multiplets.", "dipole_and_polarisability": "ωB97M-V without its VV10 term, in PySCF, with all electrons in x2c-TZVPPall and diffuse functions. The polarisability is the electronic part alone, from the dipole in small static fields."}, "checks_against_measurements": ["On 13 measured peak cross sections of main-group molecules (etchants, CO2 and halides of Si, Ga, Ge and Sn), BEB on Hartree–Fock's levels is off by a mean of 1.54 Å² (20.6%), and it misses the limits that were set beforehand (20% in values, 50% in their differences, and 85% of those with the right sign). Its mean signed error is -9.8%, and its largest is 3.71 Å². Its differences between related molecules are 38% off, and 10 of the 11 that are clearly not zero have the right sign. On those 13, BEB on G₀W₀'s levels is off by 22.7%, and misses the limits too. On 7 more (alcohols, oxides of nitrogen and C2H2), which are too few to judge, the two are off by 12.5% and 20.6%, or 16.1% and 19.5% with a rough value for SiMe4.", "The rates, and the cross sections away from the peak, aren't checked.", "On 240 measured photoelectron bands up to 20 eV, of 50 small closed-shell molecules with no metal (matched in order), G₀W₀ is off by a mean of 0.24 eV (1.6%) and at most 1.0 eV, which passes the limit of 3% that was set beforehand. On 58 measured first bands of closed shells, many with heavy atoms, G₀W₀ is off by a mean of 0.15 eV (1.3%) and at most 0.5 eV, which passes the limit of 3% that was set beforehand. Radicals' aren't checked.", "On 16 measured polarisabilities (of hydrides, halides, three metallocenes and OsO4), ωB97M-V is off by a mean of 0.31 Å³ (3.6%), which passes the limit of 6% that was set beforehand, as do its trends. It had no case like this one, so this counts as unchecked."], "vertical_ionisation_energy_eV": {"ωB97M-V": 7.74, "PBE0-D3(BJ)": 7.92, "r²SCAN-D4": 8.0, "B2GP-PLYP-D3(BJ)": 7.77, "CCSD(T)": 7.87}, "Hartree–Fock_orbitals_[binding_eV,kinetic_eV,electrons]": [[8.5, 16.2, 1, "moved to the ionisation energy"], [10.8, 25.4, 1], [11.3, 24.5, 1], [12.5, 26.2, 2], [13.1, 15.6, 2], [15.4, 28.9, 2], [17.0, 26.8, 2], [18.4, 17.5, 1], [19.1, 17.6, 1], [21.7, 30.1, 2], [28.3, 39.9, 2], [305.7, 435.9, 4]], "BEB_cross_section_Å²": {"8 eV": 0.0462, "10 eV": 0.411, "12 eV": 0.84, "15 eV": 1.95, "20 eV": 3.97, "30 eV": 6.81, "50 eV": 8.82, "70 eV": 9.02, "100 eV": 8.52, "200 eV": 6.46, "500 eV": 3.66, "1000 eV": 2.19}, "its_peak": {"eV": 64, "Å²": 9.04}, "BEB_rate_coefficient_for_Maxwellian_electrons_m³_per_s": {"kT = 2 eV": {"value": 5e-16, "with_the_methods'_highest_and_lowest_ionisation_energies": [4.4e-16, 5e-16]}, "kT = 3 eV": {"value": 3e-15, "with_the_methods'_highest_and_lowest_ionisation_energies": [2.7e-15, 3e-15]}, "kT = 5 eV": {"value": 1.6e-14, "with_the_methods'_highest_and_lowest_ionisation_energies": [1.5e-14, 1.6e-14]}, "kT = 10 eV": {"value": 7.1e-14, "with_the_methods'_highest_and_lowest_ionisation_energies": [7e-14, 7.1e-14]}}, "on_G₀W₀'s_levels": {"G₀W₀_levels_[binding_eV,kinetic_eV,electrons,make-up]": [[8.1, 16.5, 1, "67% Si 3p"], [10.6, 26.5, 1, "91% C 2p"], [11.0, 26.0, 1, "82% C 2p"], [11.9, 26.3, 2, "48% C 2p, 30% H 1s"], [12.6, 16.1, 2, "58% H 1s, 35% Si 3p"], [14.4, 30.1, 2, "55% C 2p, 32% H 1s"], [15.8, 26.8, 2, "55% C 2p, 30% H 1s"], [17.1, 17.7, 1, "38% C 2p, 31% H 1s"], [17.5, 18.5, 1, "33% C 2p, 32% H 1s"], [19.6, 30.0, 2, "30% C 2s, 28% H 1s"], [24.5, 40.3, 2, "65% C 2s"], [279.8, 435.4, 4, "99% C 1s", "DFT's"]], "BEB_cross_section_Å²": {"10 eV": 0.318, "12 eV": 0.769, "15 eV": 2.05, "20 eV": 4.33, "30 eV": 7.44, "50 eV": 9.52, "70 eV": 9.69, "100 eV": 9.12, "200 eV": 6.89, "500 eV": 3.89, "1000 eV": 2.32}, "its_peak": {"eV": 64, "Å²": 9.72}, "BEB_rate_coefficient_for_Maxwellian_electrons_m³_per_s": {"kT = 2 eV": 4.6e-16, "kT = 3 eV": 3e-15, "kT = 5 eV": 1.7e-14, "kT = 10 eV": 7.7e-14}, "agreement": "Its first level, at 8.06 eV, is 4% above ωB97M-V's vertical ionisation energy. Its peak is 8% above that on Hartree–Fock's levels, and its rate at kT = 3 eV is 1% below theirs."}, "in_ωB97M-V": {"dipole_moment_D": 0.73, "mean_polarisability_Å³": 9.05}, "atoms_in_ωB97X-D3(BJ)_Å": "Si 0.000 0.000 0.000; H 1.466 0.234 -0.081; H -0.560 -0.428 -1.308; C -0.235 2.424 1.392; C -0.866 1.471 0.698; H 0.841 2.400 1.543; H -0.764 3.266 1.830; H -1.947 1.544 0.589", "run_times": ["ωB97X-D3(BJ) relaxations of a neutral species, with its vibrations, and its single points in four functionals and with spin–orbit coupling, and its ions at that structure, its Hartree–Fock orbitals and its dipole in small fields, in PySCF (8 atoms): 253 s on 4 vCPUs (AMD EPYC).", "ωB97X-D3(BJ) single points of a neutral and its cation, with the neutral's Hartree–Fock orbitals and G0W0 levels, in PySCF (8 atoms): 24 s on 4 vCPUs (AMD EPYC)."]}